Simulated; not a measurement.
{"formula": "Cs2ReI5Br", "space_group": "I4mm", "property": "effective masses", "method": {"name": "r²SCAN+rVV10 without spin–orbit coupling or phonons, as the bare bands' conductivity masses, averaged over each edge's carriers at 300 K", "program": "The DFT code and BoltzTraP2 26.3.1", "known_error": "We have no test on magnets, whose masses depend strongly on the functional."}, "notes": ["A carrier's mass is the harmonic mean over directions.", "The distance to the next band is the least at one k-point, among the states within 0.1 eV of the edge.", "The masses are averaged over magnetic domains.", "Spin–orbit coupling on its heavy atoms can change the masses markedly.", "The moments are held in their order, which a real crystal may have lost at 300 K. Another order, even of nearly the same energy, can halve or double a heavy mass.", "The remaining notes are on the crystal's structure and ground state.", "Without a U, the gap in r²SCAN+rVV10 of a compound with moments on an open d shell can be several times too narrow.", "With spin–orbit coupling a gap in r²SCAN+rVV10 is usually too narrow, so it needn't be nearer the real one than the gap without.", "The magnetic orders were compared without spin–orbit coupling, which is strong on Re, and can change which is lowest.", "r²SCAN+rVV10 can choose the wrong magnetic order, or give one to a crystal that really has none."], "structure": {"cell": {"a": 7.998, "c": 11.273}, "sites": [["Cs", "4b", 0, 0.5, 0], ["Re", "2a", 0, 0, 0.2489], ["I", "2a", 0, 0, 0.4905], ["I", "8c", 0.242, 0.242, 0.2498], ["Br", "2a", 0, 0, 0.024]], "relaxed_in": "r²SCAN+rVV10", "starting_structure": "a calculated one from the Alexandria database"}, "values": {"electron_mass_mₑ": 1.5, "electron_masses_by_direction_mₑ": {"in the ab plane": 2.0, "along c": 1.0}, "electron_density_of_states_mass_mₑ": 2.2, "effective_density_of_conduction_states_at_300_K_per_cm3": 8e+19, "distance_to_the_next_conduction_band_of_its_spin_eV": 0.1, "hole_mass_mₑ": 0.97, "hole_masses_by_direction_mₑ": {"in the ab plane": 0.66, "along c": 19}, "hole_density_of_states_mass_mₑ": 1.9, "effective_density_of_valence_states_at_300_K_per_cm3": 6.8e+19, "distance_to_the_next_valence_band_of_its_spin_eV": 0.02}, "ground_state": {"method": "r²SCAN+rVV10", "program": "dft", "energy_above_hull_meV_per_atom": 6, "magnetic_order": "antiferromagnetic"}, "notes_on_the_results": {"notes": ["The magnetic cell is twice as large as the crystal's primitive cell. That folds the bands, so the next band can be the same one, brought from another wavevector."]}, "run_times": {"this_property": ["r²SCAN+rVV10 single point with band energies, 6 runs (18 atoms, 64 k-points, spin-polarised): from 55 s (bands at 18 k-points) to 5.7 min (bands at 320 k-points) on 16 vCPUs (Intel Xeon), summing to 20 min.", "BoltzTraP2, band interpolation and Boltzmann transport (18 atoms, 22 bands, 386 irreducible k-points): 12 s on 4 vCPUs (AMD EPYC).", "Together these used 5.4 vCPU-hours."]}}